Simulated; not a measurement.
{"what": "The least recoil energy that knocks Br off a surface, as in sputtering and in the ion step of plasma atomic layer etching", "surface": "bare Cu(110), then modified (added Br: 8 in the cell, or 11.2 per nm²)", "kick": "It's given to the Br atom, along the outward normal.", "series": "Other records change the material, its ending, the modifier, its coverage, the kicked atoms or the angle.", "method": "Born–Oppenheimer molecular dynamics in plane-wave PAW DFT, with r²SCAN in VASP, a cutoff of 400 eV and no dipole correction. It has a shifted 2×2 mesh, Gaussian smearing of 0.2 eV, whose free energy it follows, and the PAW files Br and Cu.", "search": "The kicked atoms are given one common velocity, and the rest start still, at 0 K. Velocity Verlet moves them on VASP's forces, with no thermostat and a time step that keeps each move under about 0.1 Å. As bonds stretch, the electrons are solved again from spin-polarised starts, and a lower state is taken. A trial near the threshold then goes back to about where that state became the lower. The energy that it still gains is added to the outward motion of the kicked atoms and their ligands. A trial ends once the leading atom has turned back, or has come clear, with whatever it carries, by 2.5 Å more than the covalent radii's sum and at least 4 Å, or by 0.8 Å less once it's over the whole slab and pulled by under 0.2 eV/Å. One that does neither in 1.6 ps or 700 steps, or that nears the slab's next image, counts as not leaving. One that is clear counts as leaving if it has energy to spare. That is its kinetic energy along the normal, less the binding that remains and the numerical drift of the total energy, of which a hot molecule, or one with atoms that weren't kicked, is charged only its rise's share. The binding comes from the slab and the fragment calculated apart, each neutral and as it stands. Kicks are tried until one that takes it off and one that doesn't lie within 6%. That assumes that a stronger kick never does less, which can fail where the atom runs into others or can take them with it. Where that seemed likely, a weaker kick was tried too.", "limits": "This is one site and one direction, and counts only the first flight. What leaves is taken to be neutral, and the electrons stay in their lowest state that was found. Their total spin is free to change, which a real flight may be too quick for, and would then cost more. There are no vibrations, which would spread the threshold, and no spin–orbit coupling, which would lower it for a heavy open-shell atom. It isn't the ion energy at which sputtering begins, since an ion passes on only part of its energy, and that has to be turned outwards.", "check_against_measurements": "Three thresholds in r²SCAN were checked against electron-beam damage. A threshold's largest part is the energy to free an atom, which was checked by 24 elements' cohesive energies, without zero-point or spin–orbit terms. In r²SCAN those are a mean of 0.36 eV (6%) off, and the differences between elements 0.51 eV (25%), of which 94% have the right sign. The three thresholds meet the marks that were set beforehand, but those differences miss theirs, of 20%, so a comparison between elemental solids is rough. Its bonds to other elements weren't checked.", "slab": "Cu₆₄Br₈, over 72 Å². The slab was cut from the bulk crystal, with 8 atomic layers. The lowest 3 are held at the bulk's places. The modified layer is the lowest, in r²SCAN+rVV10 in our DFT code, of those that learned potentials proposed after 12,358 trial structures. A plasma leaves a layer that is less ordered, and often thicker. Its lattice is r²SCAN+rVV10's, from our DFT code. Its free atoms were relaxed in r²SCAN in VASP, to a largest force of 0.04 eV/Å.", "threshold_in_r²SCAN": {"no_threshold": "A kick of 5.019 eV lifted a chain or cluster that spans the cell. Every cell is kicked alike, so a lone recoil wouldn't do that, and this cell is too small to give its threshold."}, "the_kicked_atoms": {"about": "In r²SCAN, before the kick. Bonds are judged by distance, up to 1.25 times the covalent radii's sum, but none is counted between a compound's cations, and only one for an H on a non-metal. Bader's charges scatter by about 0.1 e between like atoms.", "kicked_mass_Da": 79.9, "depth_of_the_Br_under_the_highest_atom_Å": 2.79, "bonds_to_the_rest_Å": {"Br–Cu": [2.35, 2.59, 2.73, 2.76]}, "in_the_way": "Going straight, a kicked Br would pass 2.32 Å from Cu 56. They're 2.73 Å apart at rest, and their covalent radii sum to 2.52.", "Bader_charges_e": {"the_kicked_Br": -0.47, "mean_of_the_atoms_that_hold_it": {"Cu": 0.41}}}, "frozen_removal_energy": {"about": "The energy to take the kicked atoms far away with every atom frozen, theirs and the slab's, as single points on the r²SCAN structure. The slab and the free atoms are each neutral, and each the lowest that a few starting spins led to. The other methods start from r²SCAN's electronic states, and only rVV10 has long-range dispersion. Nothing relaxes, so it's more than a desorption energy.", "eV": {"r²SCAN": 3.37, "r²SCAN+rVV10": 3.64, "PBEsol": 3.56, "RPBE": 2.42}, "the_methods": "agree that it costs energy", "spread_eV": 1.22, "spread_%_of_r²SCAN's": 36.1, "moments_in_r²SCAN_μB": {"free Br": 1, "the slab that is left": 0.02}}, "trials_in_r²SCAN": [{"kick_eV": 5.019, "outcome": "the Br lifted a chain or cluster that spans the cell", "after_fs": 486, "steps_calculated": 104, "highest_rise_Å": 6.92, "drift_of_the_total_energy_%_of_the_kick": -1.0}], "tests_of_the_method": {"The frozen removal energy in r²SCAN on a Γ-centred 3×5 mesh": {"eV": 3.4, "difference_eV": 0.03, "difference_%": 0.8}}, "structure": {"about": "In Å, with atoms counted from 0.", "cell": [[10.07, 0.0, 0.0], [0.0, 7.121, 0.0], [0.0, 0.0, 27.7]], "symbols": ["Cu", "Cu", "Cu", "Cu", "Cu", "Cu", "Cu", "Cu", "Cu", "Cu", "Cu", "Cu", "Cu", "Cu", "Cu", "Cu", "Cu", "Cu", "Cu", "Cu", "Cu", "Cu", "Cu", "Cu", "Cu", "Cu", "Cu", "Cu", "Cu", "Cu", "Cu", "Cu", "Cu", "Cu", "Cu", "Cu", "Cu", "Cu", "Cu", "Cu", "Cu", "Cu", "Cu", "Cu", "Cu", "Cu", "Cu", "Cu", "Cu", "Cu", "Cu", "Cu", "Cu", "Cu", "Cu", "Cu", "Cu", "Cu", "Cu", "Cu", "Cu", "Cu", "Cu", "Cu", "Br", "Br", "Br", "Br", "Br", "Br", "Br", "Br"], "positions": [[1.259, 1.78, 2.0], [1.259, 5.34, 2.0], [3.776, 1.78, 2.0], [3.776, 5.34, 2.0], [6.294, 1.78, 2.0], [6.294, 5.34, 2.0], [8.811, 1.78, 2.0], [8.811, 5.34, 2.0], [2.518, 3.56, 3.259], [2.518, 0.0, 3.259], [5.035, 3.56, 3.259], [5.035, 0.0, 3.259], [7.552, 3.56, 3.259], [7.552, 0.0, 3.259], [0.0, 3.56, 3.259], [0.0, 0.0, 3.259], [3.776, 5.34, 4.518], [3.776, 1.78, 4.518], [6.294, 5.34, 4.518], [6.294, 1.78, 4.518], [8.811, 5.34, 4.518], [8.811, 1.78, 4.518], [1.259, 5.34, 4.518], [1.259, 1.78, 4.518], [5.033, 0.0, 5.812], [5.045, 3.56, 5.803], [7.544, 0.0, 5.792], [7.548, 3.56, 5.811], [-0.002, 0.0, 5.79], [-0.004, 3.56, 5.817], [2.514, 0.0, 5.8], [2.512, 3.56, 5.819], [6.288, 1.796, 7.11], [6.288, 5.325, 7.11], [8.8, 1.784, 7.084], [8.8, 5.337, 7.084], [1.256, 1.78, 7.075], [1.256, 5.341, 7.075], [3.769, 1.781, 7.055], [3.769, 5.34, 7.055], [7.555, 3.561, 8.41], [7.519, 0.0, 8.316], [-0.003, 3.561, 8.371], [-0.004, 0.0, 8.302], [2.508, 3.56, 8.38], [2.515, 0.0, 8.36], [4.995, 3.56, 8.357], [5.024, 0.0, 8.356], [8.779, 5.353, 9.61], [8.779, 1.768, 9.61], [1.245, 5.343, 9.593], [1.244, 1.778, 9.593], [3.756, 5.35, 9.607], [3.756, 1.771, 9.607], [6.288, 5.339, 9.626], [6.288, 1.782, 9.626], [0.752, 1.888, 14.452], [-0.03, 3.56, 10.814], [2.484, 0.001, 10.9], [2.456, 3.56, 10.891], [5.031, 0.0, 10.872], [4.95, 3.56, 10.882], [10.866, -1.886, 14.451], [7.582, 3.56, 10.99], [6.124, 5.356, 12.227], [12.524, 1.76, 12.602], [9.207, 3.558, 13.012], [-0.632, 0.0, 11.206], [2.463, -1.761, 12.601], [1.685, 3.551, 15.802], [-0.512, -0.014, 14.865], [6.122, 1.764, 12.227]], "held_atoms": [0, 1, 2, 3, 4, 5, 6, 7, 8, 9, 10, 11, 12, 13, 14, 15, 16, 17, 18, 19, 20, 21, 22, 23], "kicked_atoms": [66], "direction_of_the_kick": [0, 0, 1], "moves_of_over_0.2_Å_by_the_end_of_the_trial_at_5.019_eV": {"Cu 56": [-0.1, 0.41, 3.11], "Cu 62": [-0.15, -0.41, 3.25], "Br 65": [-0.63, 0.07, -0.29], "Br 66": [1.18, 0.09, 6.92], "Br 67": [-0.52, 0.0, 0.04], "Br 68": [-0.56, -0.05, -0.28], "Br 69": [-1.54, 0.06, -0.16], "Br 70": [2.01, -0.03, 2.74]}}, "run_times": ["r²SCAN relaxation in VASP (72 atoms): 2,538 s on 32 vCPUs (AMD EPYC).", "single point in VASP (r²SCAN), 4 runs (71 to 72 atoms): 358 to 1,906 s each on 32 vCPUs (AMD EPYC).", "single points of a free atom or molecule in VASP, in several spin states (r²SCAN) (1 atoms): 54 s on 16 vCPUs (AMD EPYC).", "a leg of a r²SCAN trajectory in VASP, 6 runs (72 atoms): 2,884 to 5,491 s each on 32 vCPUs (AMD EPYC, Intel Xeon).", "single points in VASP (r²SCAN, r²SCAN+rVV10, PBEsol, RPBE), 2 runs (71 to 72 atoms): 525 to 652 s each on 32 vCPUs (AMD EPYC).", "single points of a free atom or molecule in VASP, in several spin states (r²SCAN, r²SCAN+rVV10, PBEsol, RPBE) (1 atoms): 83 s on 16 vCPUs (AMD EPYC).", "r²SCAN single point in VASP, with Bader's charges by critic2 (72 atoms): 338 s on 32 vCPUs (AMD EPYC)."]}